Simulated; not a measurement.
{"formula": "Fe2ZrF8", "space_group": "C2/m", "property": "band gap", "method": {"name": "HSE06, without phonons or spin–orbit coupling", "program": "dft", "known_error": "In our tests on 44 magnetic insulators of 3d metals, HSE06 missed the measured gap, mostly an edge of absorption, by 0.7 eV on average, and was usually too wide."}, "notes": ["Whether the gap is direct is judged in the zone of the magnetic cell, which is twice as large as the crystal's primitive cell and folds its bands.", "Excitations within a partly filled d shell can absorb light far below this gap.", "The remaining notes are on the crystal's structure and ground state.", "r²SCAN+U can choose the wrong magnetic order, or give one to a crystal that really has none."], "values": {"band_gap_eV": 3.76, "gap_type": "direct", "least_direct_gap_eV": 3.76, "sizes_of_the_largest_moments_within_atomic_spheres_μB": {"Fe": 3.44}}, "structure": {"cell": {"a": 9.479, "b": 7.106, "c": 4.376, "beta": 95.19}, "sites": [["Fe", "4i", 0.3785, 0, 0.7255], ["Zr", "2a", 0, 0, 0], ["F", "4i", 0.1713, 0, 0.7542], ["F", "4i", 0.409, 0, 0.2383], ["F", "8j", 0.1006, 0.2046, 0.2514]], "relaxed_in": "r²SCAN+U (U = 2.5 eV on Fe)", "starting_structure": "a calculated one from the Alexandria database"}, "ground_state": {"method": "r²SCAN+U", "program": "dft", "energy_above_hull_meV_per_atom": 70, "band_gap_eV": 3.07, "magnetic_order": "antiferromagnetic"}, "run_times": {"this_property": ["HSE06 single point with band energies (22 atoms, 24 k-points, bands at 2 k-points, spin-polarised): 68 s on 16 vCPUs (Intel Xeon)."]}}